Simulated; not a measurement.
{"formula": "Y2MgSe4", "space_group": "Fd-3m", "property": "point defect", "of": {"defect": "Zr on Y's site"}, "method": {"name": "r²SCAN+rVV10 supercell at one k-point, searched from several starting structures in PBEsol, corrected for its size, and set against HSE06's band edges", "program": "VASP 6.6.1, with our DFT code for the band edges and the permittivity, and pydefect 0.10.1 for the correction", "known_error": "Twenty donors' levels were 0.15 eV from measured ones on average, but the seven deeper than 0.1 eV were 0.4 off and the worst 1.4; formation energies were 0.5 eV off for Schottky and Frenkel pairs, nearly all in halides, and a like calculation of neutral oxygen vacancies was 0.8 eV off."}, "notes": ["Charges from +1 to −1 were calculated, in a supercell of 56 atoms whose images lie 11.6 Å apart. There, at one mean-value k-point, away from Γ, VASP relaxed eight defect structures with PBEsol, and then, with r²SCAN+rVV10, the best at each charge that the defect held. A relaxation stops, often at its first step in the second functional, once it is predicted to gain under 4 meV more in the first or 8 meV in the second, and that gain is counted. One that runs out of steps may have up to 50 meV left. The size correction (after Kumagai and Oba) uses a static permittivity of 12.1.", "Where Zr has a partly filled d or f shell, its levels are less sure, since r²SCAN misplaces such a shell.", "Only the nearest neighbours are listed, so longer bonds may be left out.", "The remaining notes are on the crystal's structure and ground state.", "The gap in r²SCAN+rVV10 is typically 20 to 30% too narrow, by our tests."], "structure": {"origin_choice": 2, "cell": {"a": 11.588}, "sites": [["Y", "16c", 0, 0, 0], ["Mg", "8b", 0.375, 0.375, 0.375], ["Se", "32e", 0.2459, 0.2459, 0.2459]], "relaxed_in": "r²SCAN+rVV10", "starting_structure": "a calculated one from the Materials Project"}, "values": {"host_band_gap_eV": 2.17, "stable_charges": [1, 0], "further_charges_may_be_stable": true, "transition_levels": [{"charges": "+1/0", "above_valence_band_eV": 1.72, "below_conduction_band_eV": 0.45, "kind": "electron localised at the defect"}], "formation_energy_with_fermi_level_at_valence_band_top_eV": {"+1": -1.39, "0": 0.33}, "formation_energy_with_fermi_level_in_mid_gap_eV": -0.3, "growth_for_these_energies": {"favours_the_defect": "most", "chemical_potentials_from_elements_at_0_K_eV": {"Zr": -1.89, "Y": -3.37}, "in_equilibrium_with": ["the phases into which the crystal would decompose, in its place", "solid Y₂Se₃ from the Materials Project", "solid Zr₂Se₃ (structure by analogy)"]}, "unpaired_electrons": {"+1": 0, "0": 1}, "capture_of_a_carrier": {"charge_before": 0, "captures": "hole", "zero_phonon_line_eV": 1.72, "relaxation_energy_eV": 0.3, "mean_phonon_energy_meV": 28, "huang_rhys_factor": 10.9, "classical_barrier_to_nonradiative_capture_eV": 1.68, "emission_peak_if_radiative_eV": 1.42, "emission_width_at_300_K_eV": 0.31}}, "ground_state": {"method": "r²SCAN+rVV10", "program": "our DFT code", "energy_above_hull_meV_per_atom": 7, "magnetic_order": "none"}, "notes_on_the_results": {"notes": ["Aligned by the mean electrostatic potential, HSE06's valence-band top lies 0.29 eV below r²SCAN+rVV10's, and its conduction-band bottom 0.11 eV above r²SCAN+rVV10's, whose gap is 1.77 eV with the supercell's settings. Unless it is said below, a deep level stays put while those edges move, so its depth changes by that edge's shift.", "At the level (+1/0) the electron is localised on a single Zr (one with 6 Se neighbours). Its energy is taken from the orbital that it fills, in the distorted cell with that orbital empty, since r²SCAN would spread it out, and moves with the conduction-band bottom from r²SCAN to HSE06. It isn't known whether the defect can turn negative, since no starting structure put a second electron into the first one's distortion.", "At a charge of +1, it has 6 Se at 2.71 Å, where Y had 6 Se at 2.85 Å. At a charge of 0 the defect has the localised electron. 67% of its orbital is on one Zr. The Zr's 6 bonds to Se, of 2.71 Å, lengthen by 0.05 Å.", "These energies put the crystal 7 meV per atom above its competing phases of other formulas, which is within the functional's error, so it is taken as level with them, which narrows the chemical potentials' range or fixes them.", "At a charge of 0 the defect can capture a hole from the valence-band top, which frees 1.72 eV. The atoms then move, by 1.6 amu^½ Å in mass-weighted distance, and give 0.30 eV to phonons, so the emission peaks at 1.42 eV. Of that relaxation, 0.16 eV is the correction for the cell's size, mostly for the ions' polarisation beyond it. The motion and its forces are only those within the cell. By the forces that set off that motion, the phonons' mean energy is 28 meV, and so the Huang–Rhys factor is 11. That makes the band 0.21 eV wide at half its height in the cold, and 0.31 eV at 300 K. The two states' parabolas cross 1.7 eV up, which is the classical barrier to capture without light. Any error in HSE06's gap passes into these energies. Stiff modes rule the phonons' mean energy, so the Huang–Rhys factor is a lower bound. In our tests in GaN, this method's emission peaks were 0.15 to 0.9 eV too low.", "With the Fermi level less than 1.39 eV above the valence-band top its energy is below zero, so it would form until it had pushed the Fermi level back."]}, "run_times": {"this_property": ["Our DFT code, r²SCAN single point, 2 runs (14 atoms): 11 s (3×3×3 k-mesh) and 12 s (5×5×5 k-mesh) on 4 vCPUs (AMD EPYC).", "Our DFT code, r²SCAN single point with band energies, 3 runs (14 atoms): from 8 s (3×3×3 k-mesh, bands at 2 k-points) to 14 s (3×3×3 k-mesh, bands at 22 k-points) on 4 vCPUs (AMD EPYC), summing to 35 s.", "Our DFT code, HSE06 single point (14 atoms, 3×3×3 k-mesh): 29 s on 16 vCPUs (AMD EPYC).", "Our DFT code, r²SCAN DFPT Γ-point phonons, permittivity and Born charges with their ground state (14 atoms, 4×4×4 k-mesh, further k-points of its own for the field's response): 64 s on 16 vCPUs (AMD EPYC).", "pydefect, finite-size charge corrections, 13 runs: 2 to 4 s each on 4 vCPUs (AMD EPYC), summing to 29 s.", "Its runs, timed or not, include those on the perfect crystal, and any on an element, but not those behind its hull of competing phases."]}}